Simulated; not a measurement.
{"series": "Core levels of the products of the adsorption of the compounds M(NMe2)4 on aminated monoclinic HfO₂(001), with 3.8 bridging NH₂ and 3.8 bridging OH per nm²", "what_changes": "the central atom M", "about": "These values are gathered from the members' own records, and the series may have further members that aren't given here. A pair of members is compared in the methods that have both. The methods disagree on it if two put it in opposite orders, each by more than any stated margin, and it's otherwise too close to tell if one is within that margin. Signs are counted likewise. A percentage is null where the mean size is within the margin. Agreement between methods doesn't show that they're right.", "quantities": [{"quantity": "shift of the named atom's line from the free molecule's, in eV", "methods_and_checks": ["Plane-wave PAW DFT in VASP 6.6.1, as the difference of total energies with and without a core hole, corrected on a surface for the hole's periodic images. Each functional takes the same structure, which r²SCAN+rVV10 in our DFT code relaxed, mostly from a learned potential's proposal. Each element's binding energies are tied to one measured line, so the functionals' agreement on their size shows little, and it's their changes between members that test them. The runs have a frozen core, and on our test molecules r²SCAN's 2p shifts of Al, Si, P and S were on average 6 to 7% larger than all-electron PySCF's, by up to 0.6 eV, and some metals' were off by as large a share or more. A small shift whose initial- and final-state parts nearly cancel can be off by a larger one. A member with unlike atoms of an element gives the sort that its note names. Unless the quantity names an element, that atom can be of another element from one member to the next, as the one that binds comes first. Outside metals each face has its own zero, its vacuum level, so a change of binding energy between faces includes that of their potentials, and spectra wouldn't show it as it stands. Members can differ in their site and coverage, and their own records have the known errors."], "members": [{"member": "Sn(NMe2)4", "note": "3d5/2 of Sn in C8H25N4Sn, bonded to 4 N, and to N of the surface; counted from free Sn(NMe2)4's Sn bonded to 4 N; its sort is unchecked against measurements", "r²SCAN": -0.82, "HSE06": -0.79, "PBEsol": -0.93}, {"member": "Hf(NMe2)4", "note": "4f7/2 of Hf in C8H25HfN4, bonded to 4 N, and to O and N of the surface; counted from free Hf(NMe2)4's Hf bonded to 4 N; its sort is unchecked against measurements", "r²SCAN": -0.18, "HSE06": -0.19, "PBEsol": -0.27}], "agreement": {"margin": 0.1, "all methods": {"on_each_member's_sign": {"agree": 2, "disagree": 0}, "on_each_pair's_order": {"agree": 1, "disagree": 0}}, "HSE06 against r²SCAN": {"on_each_member's_sign": {"agree": 2, "disagree": 0}, "on_each_pair's_order": {"agree": 1, "disagree": 0}, "mean_difference": 0.01, "mean_absolute_difference_as_percent_of_the_mean_size": 4.0, "mean_absolute_difference_in_changes_between_members_as_percent_of_their_mean_size": 6.2}, "PBEsol against r²SCAN": {"on_each_member's_sign": {"agree": 2, "disagree": 0}, "on_each_pair's_order": {"agree": 1, "disagree": 0}, "mean_difference": -0.1, "mean_absolute_difference_as_percent_of_the_mean_size": 20.0, "mean_absolute_difference_in_changes_between_members_as_percent_of_their_mean_size": 3.1}}}, {"quantity": "N 1s binding energy from the clean face's vacuum level, in eV", "methods_and_checks": ["Plane-wave PAW DFT in VASP 6.6.1, as the difference of total energies with and without a core hole, corrected on a surface for the hole's periodic images. Each functional takes the same structure, which r²SCAN+rVV10 in our DFT code relaxed, mostly from a learned potential's proposal. Each element's binding energies are tied to one measured line, so the functionals' agreement on their size shows little, and it's their changes between members that test them. The runs have a frozen core, and on our test molecules r²SCAN's 2p shifts of Al, Si, P and S were on average 6 to 7% larger than all-electron PySCF's, by up to 0.6 eV, and some metals' were off by as large a share or more. A small shift whose initial- and final-state parts nearly cancel can be off by a larger one. A member with unlike atoms of an element gives the sort that its note names. Unless the quantity names an element, that atom can be of another element from one member to the next, as the one that binds comes first. Outside metals each face has its own zero, its vacuum level, so a change of binding energy between faces includes that of their potentials, and spectra wouldn't show it as it stands. Members can differ in their site and coverage, and their own records have the known errors."], "members": [{"member": "Sn(NMe2)4", "note": "1s of N in C8H25N4Sn, bonded to 2 C and Sn, and to Hf of the surface; its sort is unchecked against measurements", "r²SCAN": 402.4, "HSE06": 402.47, "PBEsol": 402.53}, {"member": "Hf(NMe2)4", "note": "1s of N in C8H25HfN4, bonded to 2 C and Hf; its sort is unchecked against measurements", "r²SCAN": 402.06, "HSE06": 402.1, "PBEsol": 402.2}], "agreement": {"margin": 0.1, "all methods": {"on_each_member's_sign": {"agree": 2, "disagree": 0}, "on_each_pair's_order": {"agree": 1, "disagree": 0}}, "HSE06 against r²SCAN": {"on_each_member's_sign": {"agree": 2, "disagree": 0}, "on_each_pair's_order": {"agree": 1, "disagree": 0}, "mean_difference": 0.055, "mean_absolute_difference_as_percent_of_the_mean_size": 0.0, "mean_absolute_difference_in_changes_between_members_as_percent_of_their_mean_size": 8.8}, "PBEsol against r²SCAN": {"on_each_member's_sign": {"agree": 2, "disagree": 0}, "on_each_pair's_order": {"agree": 1, "disagree": 0}, "mean_difference": 0.135, "mean_absolute_difference_as_percent_of_the_mean_size": 0.0, "mean_absolute_difference_in_changes_between_members_as_percent_of_their_mean_size": 2.9}}}, {"quantity": "C 1s binding energy from the clean face's vacuum level, in eV", "methods_and_checks": ["Plane-wave PAW DFT in VASP 6.6.1, as the difference of total energies with and without a core hole, corrected on a surface for the hole's periodic images. Each functional takes the same structure, which r²SCAN+rVV10 in our DFT code relaxed, mostly from a learned potential's proposal. Each element's binding energies are tied to one measured line, so the functionals' agreement on their size shows little, and it's their changes between members that test them. The runs have a frozen core, and on our test molecules r²SCAN's 2p shifts of Al, Si, P and S were on average 6 to 7% larger than all-electron PySCF's, by up to 0.6 eV, and some metals' were off by as large a share or more. A small shift whose initial- and final-state parts nearly cancel can be off by a larger one. A member with unlike atoms of an element gives the sort that its note names. Unless the quantity names an element, that atom can be of another element from one member to the next, as the one that binds comes first. Outside metals each face has its own zero, its vacuum level, so a change of binding energy between faces includes that of their potentials, and spectra wouldn't show it as it stands. Members can differ in their site and coverage, and their own records have the known errors."], "members": [{"member": "Sn(NMe2)4", "note": "1s of C in C8H25N4Sn, bonded to 3 H and N; the mean of 6 at 289.62 and 2 at 290.43 in r²SCAN; its sort is unchecked against measurements", "r²SCAN": 289.83, "HSE06": 289.87, "PBEsol": 289.75}, {"member": "Hf(NMe2)4", "note": "1s of C in C8H25HfN4, bonded to 3 H and N; its sort is unchecked against measurements", "r²SCAN": 289.6, "HSE06": 289.62, "PBEsol": 289.54}], "agreement": {"margin": 0.1, "all methods": {"on_each_member's_sign": {"agree": 2, "disagree": 0}, "on_each_pair's_order": {"agree": 1, "disagree": 0}}, "HSE06 against r²SCAN": {"on_each_member's_sign": {"agree": 2, "disagree": 0}, "on_each_pair's_order": {"agree": 1, "disagree": 0}, "mean_difference": 0.03, "mean_absolute_difference_as_percent_of_the_mean_size": 0.0, "mean_absolute_difference_in_changes_between_members_as_percent_of_their_mean_size": 8.7}, "PBEsol against r²SCAN": {"on_each_member's_sign": {"agree": 2, "disagree": 0}, "on_each_pair's_order": {"agree": 1, "disagree": 0}, "mean_difference": -0.07, "mean_absolute_difference_as_percent_of_the_mean_size": 0.0, "mean_absolute_difference_in_changes_between_members_as_percent_of_their_mean_size": 8.7}}}, {"quantity": "shift from the substrate's own line, of a surface atom that the species has changed, in eV", "methods_and_checks": ["Plane-wave PAW DFT in VASP 6.6.1, as the difference of total energies with and without a core hole, corrected on a surface for the hole's periodic images. Each functional takes the same structure, which r²SCAN+rVV10 in our DFT code relaxed, mostly from a learned potential's proposal. Each element's binding energies are tied to one measured line, so the functionals' agreement on their size shows little, and it's their changes between members that test them. The runs have a frozen core, and on our test molecules r²SCAN's 2p shifts of Al, Si, P and S were on average 6 to 7% larger than all-electron PySCF's, by up to 0.6 eV, and some metals' were off by as large a share or more. A small shift whose initial- and final-state parts nearly cancel can be off by a larger one. A member with unlike atoms of an element gives the sort that its note names. Unless the quantity names an element, that atom can be of another element from one member to the next, as the one that binds comes first. Outside metals each face has its own zero, its vacuum level, so a change of binding energy between faces includes that of their potentials, and spectra wouldn't show it as it stands. Members can differ in their site and coverage, and their own records have the known errors."], "members": [{"member": "Sn(NMe2)4", "note": "4f7/2 of surface Hf bonded to 5 O and N, and to N of the species; its sort is unchecked against measurements", "r²SCAN": -0.05, "HSE06": -0.01, "PBEsol": -0.08}, {"member": "Hf(NMe2)4", "note": "1s of surface O bonded to 2 Hf, and to Hf of the species; its sort is unchecked against measurements", "r²SCAN": -0.48, "HSE06": -0.48, "PBEsol": -0.49}], "agreement": {"margin": 0.1, "all methods": {"on_each_member's_sign": {"agree": 1, "disagree": 0, "too_close_to_tell": 1}, "on_each_pair's_order": {"agree": 1, "disagree": 0}}, "HSE06 against r²SCAN": {"on_each_member's_sign": {"agree": 1, "disagree": 0, "too_close_to_tell": 1}, "on_each_pair's_order": {"agree": 1, "disagree": 0}, "mean_difference": 0.02, "mean_absolute_difference_as_percent_of_the_mean_size": 7.5, "mean_absolute_difference_in_changes_between_members_as_percent_of_their_mean_size": 9.3}, "PBEsol against r²SCAN": {"on_each_member's_sign": {"agree": 1, "disagree": 0, "too_close_to_tell": 1}, "on_each_pair's_order": {"agree": 1, "disagree": 0}, "mean_difference": -0.02, "mean_absolute_difference_as_percent_of_the_mean_size": 7.5, "mean_absolute_difference_in_changes_between_members_as_percent_of_their_mean_size": 4.7}}}]}